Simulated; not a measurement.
{"material": "amorphous Si₀.₆Hf₀.₄O₁.₇₁N₀.₁₉ on 4H-SiC", "family": "amorphous insulators on GaN and silicon carbide", "design": {"channel": "4H-SiC", "host": "Si", "guest": "Hf", "share": 0.4, "nitrogen": 0.1}, "what": "one cell of amorphous Si₀.₆Hf₀.₄O₁.₇₁N₀.₁₉", "formula": "Hf15N8O64Si23", "method": "Quenched from the melt with the learned potential PET-MAD, which also gave the vibrations, and relaxed with its cell in r²SCAN (our DFT code). The gap with vibrations is from one snapshot, so its difference from the gap at rest is noisy. A gap is at Γ. It passes over one filled level for every 20 anions, and up to as many empty ones that are spread over fewer than ten atoms. The optical permittivity is from r²SCAN in VASP.", "check_against_measurements": {"summary": "Barriers for holes were compared with 18 photoemission values from three groups, mostly of simple oxides on GaN. A change of insulator within one group's values was 0.63 eV off, against 1.03 eV for predicting no change, but among the metal oxides alone it was hardly better than predicting no change. Barriers for electrons failed the same check (1.6 eV off, no better than no change), and oxynitrides, the interface's own dipole and the other properties are unchecked.", "properties": {"barrier for holes": {"bar": "missed, with an error in a change of 0.63 eV, where 0.5 was allowed and predicting no change gives 1.03", "least_change_taken_as_resolved": "0.65 eV"}}, "failed": {"barrier for electrons": "an error in a change of 1.63 eV, against a bar of 0.50 and 1.60 for predicting no change"}}, "known_limit": "Against 12 measured cases on GaN and SiC, ten of this method's conduction edges were within about 0.8 eV, as often high as low. MgO's was about 3 eV too low, and that of an oxide of Al and Ti 1.5 eV too high. So a change in the barrier for electrons between insulators was no better than predicting none.", "caveats": ["By our own rule, a cell is partly crystallised if its cations' strongest Bragg peak is over half a perfect crystal's. Glassy ones have 0.15 to 0.4 of it, and some lie between.", "The hybrid's gaps of these glasses can miss those of real films by about 2 eV either way. Silica's is 9.9 eV against a measured 8.9 (Afanas'ev and Stesmans, 2000), and MgO's barriers on GaN are 2.3 eV for holes and 0.1 for electrons, against a measured 1.2 and 2.8 (Supardan and colleagues, 2019)."], "quench_ps": 13.8, "partly_crystallised": false, "density_g_cm3": 4.702, "optical_permittivity_zz": 2.931, "gap_ev": {"r2scan": 4.511, "hse06": 5.505, "dielectric_dependent_pbe0": 7.102, "dielectric_dependent_pbe0_with_vibrations": 7.122}, "cations": {"Hf": {"anions_around": 5.733, "median_bond_angstrom": 2.091}, "Si": {"anions_around": 3.957, "median_bond_angstrom": 1.631}}, "largest_force_left_ev_angstrom": 0.028, "structure_from_learned_potential": {"lattice_angstrom": [[11.644, 0.0, 0.0], [0.0, 11.644, 0.0], [0.0, 0.0, 11.644]], "sites_fractional": [["Hf", 0.5113, 0.9343, 0.2882], ["O", 0.7655, 0.7428, 0.1042], ["O", 0.2683, 0.1889, 0.8483], ["Hf", 0.7615, 0.9295, 0.1824], ["O", 0.169, 0.0299, 0.2551], ["O", 0.5951, 0.8563, 0.1382], ["O", 0.652, 0.8709, 0.5578], ["Si", 0.2996, 0.5081, 0.3277], ["O", 0.6112, 0.0657, 0.2069], ["O", 0.8258, 0.0588, 0.0903], ["O", 0.0979, 0.6013, 0.6674], ["O", 0.1946, 0.0888, 0.4752], ["O", 0.7474, 0.5728, 0.7968], ["O", 0.5102, 0.8711, 0.745], ["Si", 0.6371, 0.1955, 0.2451], ["Hf", 0.2086, 0.119, 0.6911], ["O", 0.909, 0.2937, 0.5531], ["O", 0.5927, 0.6823, 0.9684], ["Hf", 0.6115, 0.5019, 0.6972], ["Si", 0.7757, 0.1794, 0.0404], ["O", 0.6726, 0.1483, 0.95], ["Hf", 0.6743, 0.1826, 0.7859], ["Si", 0.9137, 0.1695, 0.6309], ["O", 0.4683, 0.3912, 0.647], ["Si", 0.6908, 0.5803, 0.481], ["O", 0.9976, 0.6648, 0.1684], ["O", 0.4072, 0.2783, 0.0598], ["O", 0.3044, 0.8063, 0.8153], ["O", 0.9812, 0.5026, 0.9267], ["Si", 0.6384, 0.8845, 0.6991], ["Si", 0.3998, 0.2941, 0.1983], ["O", 0.1932, 0.3735, 0.7095], ["O", 0.4912, 0.2268, 0.7927], ["O", 0.8851, 0.6858, 0.6636], ["Si", 0.0188, 0.7091, 0.6277], ["Hf", 0.1435, 0.8165, 0.8542], ["N", 0.3497, 0.2045, 0.595], ["Si", 0.892, 0.4373, 0.5857], ["O", 0.5037, 0.4551, 0.9235], ["N", 0.7575, 0.4721, 0.5508], ["O", 0.8545, 0.2712, 0.9715], ["Si", 0.2788, 0.07, 0.183], ["Hf", 0.3494, 0.0177, 0.4976], ["O", 0.5969, 0.198, 0.603], ["O", 0.0199, 0.7183, 0.4914], ["Hf", 0.8791, 0.2355, 0.3859], ["Si", 0.3822, 0.9134, 0.7763], ["Si", 0.6253, 0.7247, 0.0961], ["Si", 0.2545, 0.5756, 0.9708], ["O", 0.6929, 0.3568, 0.7841], ["Hf", 0.096, 0.4905, 0.7903], ["N", 0.3696, 0.6394, 0.3103], ["O", 0.6071, 0.6267, 0.582], ["Si", 0.1281, 0.7082, 0.1333], ["Si", 0.8114, 0.6966, 0.7802], ["Hf", 0.6727, 0.0553, 0.5023], ["O", 0.5093, 0.0482, 0.4329], ["Si", 0.0662, 0.428, 0.401], ["O", 0.9032, 0.8702, 0.2421], ["N", 0.3184, 0.9813, 0.6635], ["O", 0.3858, 0.9991, 0.891], ["O", 0.3464, 0.4181, 0.2308], ["O", 0.3829, 0.9815, 0.1832], ["O", 0.0436, 0.1347, 0.6546], ["O", 0.1692, 0.6336, 0.8756], ["O", 0.5254, 0.2767, 0.2555], ["N", 0.1722, 0.7656, 0.2596], ["O", 0.7315, 0.249, 0.1572], ["O", 0.2369, 0.0897, 0.0517], ["O", 0.9901, 0.4911, 0.5013], ["O", 0.1196, 0.7967, 0.0262], ["O", 0.9983, 0.1324, 0.3512], ["Si", 0.5224, 0.6423, 0.3116], ["O", 0.1477, 0.3342, 0.464], ["O", 0.8402, 0.1795, 0.7441], ["Si", 0.4771, 0.2504, 0.6519], ["O", 0.9649, 0.3683, 0.3246], ["O", 0.5055, 0.6106, 0.7755], ["O", 0.7229, 0.8029, 0.7679], ["O", 0.379, 0.6327, 0.9734], ["O", 0.9336, 0.4328, 0.7215], ["O", 0.3453, 0.4701, 0.4521], ["O", 0.8434, 0.1015, 0.5285], ["O", 0.8943, 0.7235, 0.8894], ["O", 0.5631, 0.6313, 0.1776], ["O", 0.762, 0.6983, 0.4362], ["O", 0.157, 0.5121, 0.3318], ["O", 0.0542, 0.9267, 0.4195], ["Hf", 0.8291, 0.4177, 0.8869], ["Si", 0.2669, 0.0663, 0.921], ["O", 0.6005, 0.5447, 0.3769], ["N", 0.7086, 0.9377, 0.3612], ["O", 0.6717, 0.0205, 0.6965], ["N", 0.3475, 0.8791, 0.3932], ["Hf", 0.0116, 0.7878, 0.3392], ["O", 0.0612, 0.8163, 0.7066], ["Si", 0.1038, 0.0459, 0.3765], ["Hf", 0.3906, 0.3301, 0.9056], ["Si", 0.4982, 0.5966, 0.9113], ["Hf", 0.2797, 0.3645, 0.5648], ["N", 0.5554, 0.7732, 0.3601], ["O", 0.7073, 0.1911, 0.3699], ["O", 0.2543, 0.4433, 0.9226], ["O", 0.2006, 0.5938, 0.0969], ["Hf", 0.8892, 0.6321, 0.0338], ["O", 0.3166, 0.1918, 0.2426], ["O", 0.1645, 1.0, 0.8499], ["Si", 0.2981, 0.7663, 0.3258], ["Si", 0.6764, 0.8105, 0.4272], ["O", 0.7808, 0.5083, 0.0224]]}, "structure_after_r2scan": {"lattice_angstrom": [[11.566, 0.163, -0.053], [0.163, 11.591, -0.191], [-0.053, -0.191, 11.752]], "sites_fractional": [["Hf", 0.5084, 0.9344, 0.2916], ["O", 0.767, 0.7417, 0.1041], ["O", 0.2653, 0.1895, 0.8584], ["Hf", 0.7601, 0.9283, 0.1825], ["O", 0.1652, 0.0275, 0.2486], ["O", 0.5929, 0.8532, 0.144], ["O", 0.6542, 0.8723, 0.5545], ["Si", 0.2958, 0.5125, 0.3285], ["O", 0.6089, 0.0637, 0.2111], ["O", 0.8167, 0.0548, 0.0857], ["O", 0.1124, 0.583, 0.6594], ["O", 0.1937, 0.0973, 0.4657], ["O", 0.7501, 0.5742, 0.7939], ["O", 0.5098, 0.8759, 0.7369], ["Si", 0.6346, 0.1949, 0.248], ["Hf", 0.2126, 0.1541, 0.6933], ["O", 0.9163, 0.2936, 0.5526], ["O", 0.5908, 0.6803, 0.9725], ["Hf", 0.6144, 0.5045, 0.6944], ["Si", 0.7677, 0.1779, 0.0391], ["O", 0.6648, 0.151, 0.9455], ["Hf", 0.6747, 0.1848, 0.7839], ["Si", 0.9162, 0.1717, 0.6305], ["O", 0.4691, 0.3986, 0.6432], ["Si", 0.6883, 0.5789, 0.4822], ["O", 0.9979, 0.6656, 0.1658], ["O", 0.4095, 0.2721, 0.0673], ["O", 0.3041, 0.8093, 0.8007], ["O", 0.9848, 0.497, 0.9237], ["Si", 0.6394, 0.8862, 0.6944], ["Si", 0.3961, 0.2902, 0.2042], ["O", 0.1893, 0.3493, 0.7103], ["O", 0.4885, 0.233, 0.7871], ["O", 0.8959, 0.6694, 0.6638], ["Si", 0.029, 0.6952, 0.6253], ["Hf", 0.146, 0.818, 0.855], ["N", 0.3515, 0.2166, 0.5852], ["Si", 0.892, 0.4382, 0.585], ["O", 0.5005, 0.4535, 0.9406], ["N", 0.7552, 0.4678, 0.5486], ["O", 0.8467, 0.2686, 0.9734], ["Si", 0.2774, 0.0671, 0.1832], ["Hf", 0.3469, 0.0263, 0.501], ["O", 0.6009, 0.2026, 0.6035], ["O", 0.0289, 0.7162, 0.4919], ["Hf", 0.8782, 0.2373, 0.3876], ["Si", 0.379, 0.9198, 0.7708], ["Si", 0.6263, 0.7213, 0.0998], ["Si", 0.253, 0.5755, 0.9679], ["O", 0.6895, 0.3611, 0.7856], ["Hf", 0.0979, 0.4828, 0.7891], ["N", 0.369, 0.6404, 0.308], ["O", 0.6052, 0.6298, 0.5837], ["Si", 0.1281, 0.7082, 0.1326], ["Si", 0.8171, 0.694, 0.776], ["Hf", 0.6752, 0.0541, 0.5015], ["O", 0.5087, 0.0501, 0.4366], ["Si", 0.0653, 0.431, 0.4017], ["O", 0.9038, 0.8717, 0.2449], ["N", 0.3167, 0.0028, 0.6682], ["O", 0.3831, 0.9977, 0.8922], ["O", 0.3385, 0.4157, 0.2337], ["O", 0.3815, 0.9741, 0.1819], ["O", 0.0468, 0.1361, 0.6582], ["O", 0.1679, 0.6301, 0.871], ["O", 0.5216, 0.2777, 0.2656], ["N", 0.1712, 0.7661, 0.2596], ["O", 0.7218, 0.2479, 0.1567], ["O", 0.2382, 0.0948, 0.055], ["O", 0.9838, 0.4943, 0.5002], ["O", 0.1213, 0.7929, 0.0265], ["O", 0.9919, 0.1265, 0.3476], ["Si", 0.5228, 0.6403, 0.3104], ["O", 0.1533, 0.3438, 0.4671], ["O", 0.8413, 0.1886, 0.7422], ["Si", 0.4784, 0.2575, 0.6475], ["O", 0.9667, 0.3647, 0.3264], ["O", 0.5029, 0.6002, 0.7834], ["O", 0.7287, 0.8032, 0.7582], ["O", 0.3741, 0.6381, 0.9725], ["O", 0.9354, 0.4325, 0.7194], ["O", 0.3447, 0.4794, 0.4519], ["O", 0.8451, 0.1025, 0.5292], ["O", 0.896, 0.7234, 0.8879], ["O", 0.5682, 0.6273, 0.1788], ["O", 0.7622, 0.6924, 0.4382], ["O", 0.1517, 0.5169, 0.3342], ["O", 0.0614, 0.9255, 0.418], ["Hf", 0.8302, 0.4138, 0.886], ["Si", 0.2613, 0.0646, 0.9245], ["O", 0.599, 0.542, 0.3773], ["N", 0.7096, 0.9338, 0.3617], ["O", 0.6739, 0.022, 0.6958], ["N", 0.3474, 0.8856, 0.3922], ["Hf", 0.0119, 0.786, 0.3415], ["O", 0.0655, 0.8019, 0.7088], ["Si", 0.1045, 0.0443, 0.3711], ["Hf", 0.3953, 0.325, 0.9161], ["Si", 0.4962, 0.5931, 0.9181], ["Hf", 0.284, 0.3817, 0.5672], ["N", 0.5552, 0.772, 0.3602], ["O", 0.7084, 0.1903, 0.3699], ["O", 0.2576, 0.4409, 0.918], ["O", 0.1992, 0.5895, 0.0935], ["Hf", 0.8941, 0.6325, 0.0286], ["O", 0.3167, 0.1879, 0.2472], ["O", 0.1565, 0.9944, 0.8655], ["Si", 0.2979, 0.7709, 0.3257], ["Si", 0.6781, 0.8082, 0.425], ["O", 0.7836, 0.5113, 0.0175]]}, "run_times": ["r²SCAN and HSE06 on the channel's crystal in our DFT code (8 atoms): 8 s on 16 vCPUs (Intel Xeon).", "melt, quench and vibrations of the glass with PET-MAD, 6 runs (110 atoms): 2,284 to 2,902 s each on 4 vCPUs (AMD EPYC).", "r²SCAN relaxation of the glass in our DFT code, 6 runs (110 atoms): 137 to 365 s each on 16 vCPUs (AMD EPYC, Intel Xeon).", "levels of the glass in our DFT code, once with HSE06 and twice with dielectric-dependent PBE0, 6 runs (110 atoms): 372 to 637 s each on 16 vCPUs (AMD EPYC, Intel Xeon).", "melt and quench of the insulator on the channel with PET-MAD, 10 runs (281 atoms): 1,074 to 1,912 s each on 16 vCPUs (AMD EPYC, Intel Xeon).", "r²SCAN relaxation of the stack in our DFT code, 10 runs (377 atoms): 269 to 599 s each on 16 vCPUs (AMD EPYC, Intel Xeon)."]}